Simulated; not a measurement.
{"formula": "MnO", "space_group": "Fm-3m", "property": "sound speeds, the Debye temperature, and rough estimates of the thermal conductivity", "method": {"name": "Christoffel's equation for sound, starting from the crystal as relaxed in r²SCAN+rVV10", "program": "dft", "run_in": "r²SCAN+rVV10", "by_quantity": ["Debye temperature, longitudinal speed of sound, transverse speed of sound: r²SCAN+rVV10, from the elastic constants"], "in_general": "The elastic constants, from strained cells in the ground state's own method, give the speeds and the Debye temperature. Cahill's model gives the conductivity of a glass, and Slack's formula a rough one for the crystal, with no scattering calculated and the anharmonicity guessed from Poisson's ratio. In our test on 51 measured crystals, with r²SCAN's elastic constants, Slack's was typically off by a factor of 2.6, either way. The ground state's own program gives the stresses. Our own scripts fit the elastic constants to them, and apply the published formulas."}, "values": {"longitudinal_sound_speed_of_a_polycrystal_in_km/s": 6.79, "shear_sound_speed_of_a_polycrystal_in_km/s": 3.39, "Debye_mean_of_the_sound_speeds_in_km/s": 3.8, "highest_sound_speed_in_any_direction_in_km/s": 6.93, "lowest_sound_speed_in_any_direction_in_km/s": 3.1, "acoustic_impedance_of_a_polycrystal_in_MRayl": 37.6, "Debye_temperature_from_the_elastic_constants_in_K": 514, "least_lattice_thermal_conductivity_at_300_K_by_Cahill's_model_in_W/(m_K)": 1.26, "lattice_thermal_conductivity_at_300_K_by_Slack's_formula_in_W/(m_K)": 16.9}, "structure": {"cell": {"a": 4.399}, "sites": [["Mn", "4a", 0, 0, 0], ["O", "4b", 0.5, 0.5, 0.5]], "relaxed_in": "r²SCAN+rVV10", "starting_structure": "a measured one from the Crystallography Open Database"}, "notes_on_the_results": {"notes": ["Sound, from the elastic constants by the DFT code's r²SCAN+rVV10: in a polycrystal 6.79 km/s lengthwise and 3.39 in shear, from a bulk modulus of 170 GPa, a shear modulus of 63.7 GPa and a density of 5.53 g/cm³. Its acoustic impedance is 37.6 MRayl.", "The three waves' speeds in km/s are 6.59, 3.61 and 3.61 along a. Over all directions they range from 3.10 to 6.93.", "Debye temperature: 514 K, from a mean speed of 3.80 km/s, which is over the single crystal's directions and weights the slowest waves most.", "Cahill's model gives 1.26 W/(m K) at 300 K for the conductivity that its lattice would have as a glass, which is roughly the least that it could have.", "Slack's formula gives 17 W/(m K) at 300 K, for 2 atoms in the primitive cell and a Grüneisen parameter of 2.00, which is only guessed from Poisson's ratio, 0.33. No scattering of phonons was calculated."]}, "run_times": {"this_calculation": ["r²SCAN+rVV10 relaxation in a fixed cell for the elastic constants, 4 runs (4 atoms, 500 k-points, spin-polarised, 1 step): 5 to 11 s each on 16 vCPUs, summing to 27 s.", "r²SCAN+rVV10 relaxation in a fixed cell for the elastic constants (4 atoms, 500 k-points, spin-polarised, 1 step): 7 s on 4 vCPUs (Intel Xeon).", "Together these used 7.7 vCPU-minutes."]}}